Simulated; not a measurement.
{"formula": "Mg2FeRuGe2", "space_group": "Ibam", "property": "magnetocrystalline anisotropy and orbital moments", "method": {"name": "r²SCAN with spin–orbit coupling, in the projected form, by second variation, summed by tetrahedra", "program": "dft", "known_error": "On 20 ferromagnetic metals in our tests, given their measured structures and orders, it had the measured easy direction for 16 and the anisotropy constant within a factor of two for 10, but another order can reverse its sign. r²SCAN has no unique form for spins that can tilt. On 60 random magnets with small cells, in the DFT code but with smearing, older PAW data and coarser k-meshes, the spin–orbit part in its multicollinear form, which we trust less, differed from the projected form's by a median of 21%, and had the other sign for 6. In the projected form, second variation came within 10% of self-consistent runs for 56 of the 58 of those that had both."}, "notes": ["The anisotropy is for 0 K, and includes the dipolar energy. We haven't tested the orbital moments against measurements.", "The remaining notes are on the crystal's structure and ground state.", "r²SCAN puts the magnetic metals Cr, Fe and Co too low in energy beside many of their compounds, so one that has been made can seem unstable, most of all where that element is among its competing phases.", "r²SCAN can give a metal moments that are too large, or that the real one lacks, and can choose the wrong order."], "caution": "Some of these results are doubtful; see the notes after them.", "structure": {"cell": {"a": 5.492, "b": 12.565, "c": 5.798}, "sites": [["Mg", "8j", 0.2476, 0.3381, 0], ["Fe", "4a", 0, 0, 0.25], ["Ru", "4b", 0.5, 0, 0.25], ["Ge", "8j", 0.2495, 0.1184, 0]], "relaxed_in": "r²SCAN", "starting_structure": "a calculated one from the Alexandria database"}, "values": {"anisotropy_constant_MJ_per_m3": 0.022, "anisotropy_energy_meV_per_magnetic_atom": 0.014, "easy_axis": "c", "hard_axis": "a", "direction_is_clear_of_the_k_point_error": false, "orbital_moments_μB": {"spins along c": {"Fe": 0.065, "Ru": 0.003}, "spins along b": {"Fe": 0.055, "Ru": 0.0}}}, "ground_state": {"method": "r²SCAN", "program": "dft", "energy_above_hull_meV_per_atom": 45, "magnetic_order": "antiferromagnetic"}, "notes_on_the_results": {"notes": ["In the calculated order, spins are opposed in all of the Fe–Fe pairs at 2.90 Å. The real crystal's pattern can be another.", "Spin–orbit coupling is added to the collinear state by second variation. In r²SCAN the spin moments within atomic spheres are Fe ±2.60, Ru ±0.24 μB.", "The easiest direction comes out as c. Spins along b cost 0.0136 meV per magnetic atom more, and along a, the hardest, 0.1412. The barrier between the first two is K = 0.0218 MJ/m³, to within about 0.0294 from the k-points and how they are summed. K is too near its error, so which direction is easier isn't settled.", "In meV per magnetic atom, the energy along b less that along c is made of +0.057 from spin–orbit coupling in second variation with smearing, −0.007 from removing the smearing and −0.037 from the dipolar fields between the atoms (without a sample's shape). Half the change in each element's spin–orbit energy is Mg +0.002, Fe +0.195, Ru −0.129, Ge −0.012. That splits what two elements cause together equally between them, and would add up to the first part if second order were exact.", "Orbital moments are means over a site's atoms, projected on orthogonalised (Löwdin) atomic orbitals, in second variation, and positive where parallel to the atom's spin.", "The elements' parts nearly cancel, so second variation may be far off a self-consistent result.", "The dipolar part is summed over the spin density of the run without spin–orbit coupling. It leaves out each atom's field on itself, taking an atom to be all the points that lie nearest to it. With touching spheres as the atoms, it would be −0.033 meV per magnetic atom, in place of −0.037.", "In its projected form, r²SCAN sees the spin density only along the direction that is being tested, so a tilt of the spins away from that direction has no exchange field.", "The finest k-mesh has 6,561 points. The directions' energies are summed on it by tetrahedra, which have no smearing but converge more slowly with the k-mesh. The density, the spin and orbital moments and the elements' shares have a Gaussian smearing of 0.1 eV. The PAW data and the cutoff, of 561 eV, are the defaults of the DFT code.", "The remaining notes are on the crystal's structure and ground state.", "Against the structure on which the magnetic orders were first compared, the lowest one's relaxation strains the crystal by up to 1.3% and shifts atoms by up to 0.04 Å."]}, "run_times": {"this_property": ["r²SCAN single point (12 atoms, 243 k-points, spin-polarised): 33 s on 8 vCPUs (Intel Xeon).", "NumPy and SciPy, dipolar sum over the spin density: 5 s on 8 vCPUs (Intel Xeon).", "r²SCAN single point with force-theorem magnetic anisotropy, continued from the converged state, 2 runs (12 atoms, 243 k-points, spin-polarised): 4.3 min (1,944-point k-mesh for the non-self-consistent bands) and 8.0 min (6,561-point k-mesh for the non-self-consistent bands) on 8 vCPUs (Intel Xeon).", "Together these used 1.7 vCPU-hours."]}}